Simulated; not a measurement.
{"formula": "BeFeGe2O6", "space_group": "C2/c", "property": "magnetic ground state among collinear orders", "method": {"name": "r²SCAN+U (U = 2.5 eV on Fe)", "program": "dft", "known_error": "On oxides and halides with a U in our tests, it told rightly whether a magnet has a net moment or is an antiferromagnet in 158 of 184, missed measured ordered moments by 0.3 μB on average, and gave an order to 10 of 11 that really have none. Its competing phases and elements may have used any of our builds. Put on one zero, their energies agreed within 0.13 meV per atom in nine of ten, but about one magnetic run in fifty ended in another state."}, "notes": ["The moments are spins alone, and a site's is that within a sphere whose radius is about 0.4 of its atom's shortest bond.", "In our tests on oxides, the gap in r²SCAN with a U missed measured ones by 0.5 eV on average, and was about as often too wide as too narrow."], "caution": "Some of these results are doubtful; see the notes after them.", "values": {"magnetic_order": "antiferromagnetic", "kind_of_order_is_decided_in_this_method": false, "net_moment_μB_per_formula_unit": 0.0, "site_moments_μB": {"Fe": [3.46, -3.46]}, "list_of_orders": [{"order": "spins opposed in none of the Fe–Fe pairs at 3.39 Å, all at 5.25 Å and all at 6.77 Å", "energy_meV_per_magnetic_atom": -0.7}, {"order": "spins opposed in half of the Fe–Fe pairs at 3.39 Å, all at 5.25 Å and half at 6.77 Å", "energy_meV_per_magnetic_atom": -0.6}, {"order": "the ground state's order (spins opposed in all of the Fe–Fe pairs at 3.39 Å, all at 5.25 Å and none at 6.77 Å)", "energy_meV_per_magnetic_atom": -0.5}, {"order": "spins opposed in none of the Fe–Fe pairs at 3.39 Å, half at 5.25 Å and half at 6.77 Å", "energy_meV_per_magnetic_atom": -0.4}, {"order": "parallel spins", "energy_meV_per_magnetic_atom": 0}]}, "structure": {"cell": {"a": 9.662, "b": 9.492, "c": 5.308, "beta": 112.35}, "sites": [["Be", "4e", 0, 0.1928, 0.25], ["Fe", "4e", 0, 0.8891, 0.25], ["Ge", "8f", 0.1883, 0.4101, 0.6903], ["O", "8f", 0.1001, 0.2548, 0.5493], ["O", "8f", 0.1135, 0.0877, 0.167], ["O", "8f", 0.1385, 0.445, 0.97]], "relaxed_in": "r²SCAN+U (U = 2.5 eV on Fe)", "starting_structure": "a calculated one from the Alexandria database"}, "ground_state": {"method": "r²SCAN+U", "program": "dft", "energy_above_hull_meV_per_atom": 50}, "notes_on_the_results": {"notes": ["By their coarse meshes of k-points, the list's energies can be several meV off.", "The lowest orders that were compared lie within 1 meV per magnetic atom of each other, so in this method the crystal would order only below about 10 K, if at all, unless other pairs of spins couple more strongly.", "The magnetic order is undecided, since the lowest states are too close to rank with confidence. One of them has a net moment of 4.0 μB per formula unit, and the values are for another. Spins are opposed in all of the Fe–Fe pairs at 3.39 Å. The spins form alternating (001) layers, 2.5 Å apart.", "This is the lowest state found from 11 collinear starts. The list's distances and energies, per Fe, are from rougher runs with fewer k-points, on the structure relaxed from parallel spins. With the full k-points, and relaxed only where that promised a gain, this state lies 0.5 meV per Fe below parallel spins. Relaxing this order promised next to no gain, so its structure is the one to which the parallel start relaxed. The order that is lowest in the list has no final run to set against this one, so the pattern of the opposed spins is in doubt. The gap depends on the order: in r²SCAN+U and on the same k-points, another state, with a net moment of 4.0 μB per formula unit, has a gap that is 0.12 eV narrower. The list leaves out further states, from −0.3 up.", "The electrons with a U may settle in several states, and this is the lowest that a search found in this cell."]}}